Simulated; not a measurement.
{"formula": "SnS2", "space_group": "P6_3mc", "property": "point defect", "of": {"defect": "S vacancy", "site": ["S", "2a", 0, 0, 0.1227]}, "method": {"name": "HSE06 supercell at one k-point, with the atoms held where r²SCAN+rVV10 left them after a search in PBEsol, and corrected for its size", "program": "VASP 6.6.1, with our DFT code for the band gap and the permittivities, and pydefect 0.10.1 for the correction", "known_error": "Seven anion vacancies' levels were 0.5 eV from measured ones on average."}, "notes": ["VASP then ran HSE06 on three of the defect's structures and on the perfect cell, with the atoms held. Those are the states that were stable in r²SCAN or might become so, and the hybrid hasn't tested any other charge. The valence-band top is the perfect cell's highest level, moved by r²SCAN's step from its k-point to the true top, and the gap of 2.2 eV is HSE06's by our DFT code. These values leave out spin–orbit coupling, which hardly changes the ground state's gap.", "The remaining notes are on the crystal's structure and ground state.", "The gap in r²SCAN+rVV10 is typically 20 to 30% too narrow, by our tests."], "caution": "Some of these results are doubtful; see the notes after them.", "structure": {"cell": {"a": 3.661, "c": 11.943}, "sites": [["Sn", "2b", "1/3", "2/3", 0], ["S", "2a", 0, 0, 0.1227], ["S", "2b", "1/3", "2/3", 0.3774]], "relaxed_in": "r²SCAN+rVV10", "starting_structure": "a calculated one from the Materials Project"}, "values": {"host_band_gap_eV": 2.15, "stable_charges": [2, 1, 0], "further_charges_may_be_stable": true, "transition_levels": [{"charges": "+2/+1", "above_valence_band_eV": 1.29, "below_conduction_band_eV": 0.86}, {"charges": "+1/0", "above_valence_band_eV": 1.33, "below_conduction_band_eV": 0.82}]}, "ground_state": {"method": "r²SCAN+rVV10", "program": "our DFT code", "energy_above_hull_meV_per_atom": 0, "magnetic_order": "none"}, "notes_on_the_results": {"notes": ["Charges from +2 to 0 were calculated, in a supercell of 54 atoms whose images lie 11.0 Å apart. There, at one mean-value k-point, away from Γ, VASP relaxed eight defect structures with PBEsol, and then, with r²SCAN+rVV10, the best at each charge that the defect held. A relaxation stops, often at its first step in the second functional, once it is predicted to gain under 4 meV more in the first or 8 meV in the second, and that gain is counted. One that runs out of steps may have up to 50 meV left. The size correction (after Kumagai and Oba) uses a static permittivity of 5.5 to 16.8 by axis. Of two sites it is on the one that is lowest at a charge of +2, by 0.01 eV in PBEsol. Its other charges were started only there, and on another site its levels may differ.", "As the Fermi level rises through the gap, the defect's charge goes from +2 to +1, then 0. (+2/+1) lies 1.29 eV above the valence-band top and 0.86 eV below the conduction-band bottom. (+1/0) lies 1.33 eV above the valence-band top and 0.82 eV below the conduction-band bottom. No negative state was found to be stable in the gap.", "Counting from the valence-band top, the study from r²SCAN+rVV10's energies, in the same gap, has (+2/+1) at 1.22 eV; (+1/0) at 1.34 eV.", "At a charge of +2, its 3 nearest Sn (at first 2.57 Å away) move about 0.25 Å outwards. At a charge of +1, with one unpaired electron and 66% of the atoms' spin on one Sn and two S, its 3 nearest Sn (at first 2.57 Å away) move by up to 0.3 Å outwards and 0.1 Å inwards. At a charge of 0, its 3 nearest Sn (at first 2.57 Å away) move by up to 0.3 Å outwards and 0.4 Å inwards.", "No run was made at a negative charge, since the search stops where PBEsol shows no level of the defect's own for more electrons, so such a state isn't ruled out.", "The study in r²SCAN has these doubts, which the hybrid hasn't tested. With the Fermi level at the valence-band top, Sn on S's site and a distant vacancy of Sn together cost 2.9 eV less, so there this vacancy may turn into such a pair.", "The charge +1 is stable by only 0.02 eV, which is within this method's error, so it may not be stable at all."]}, "run_times": {"this_property": ["Our DFT code, r²SCAN single point, 2 runs (6 atoms): 9 s (98 k-points) and 13 s (400 k-points) on 4 vCPUs (Intel Xeon).", "Our DFT code, r²SCAN single point with band energies, 4 runs (6 atoms): from 7 s (192 k-points, bands at 4 k-points) to 19 s (98 k-points, bands at 64 k-points) on 4 vCPUs, summing to 45 s.", "Our DFT code, HSE06 single point with band energies (6 atoms, 98 k-points, bands at 4 k-points): 38 s on 16 vCPUs (AMD EPYC).", "Our DFT code, r²SCAN DFPT Γ-point phonons, permittivity and Born charges with their ground state (6 atoms, 192 k-points, further k-points of its own for the field's response): 18 s on 16 vCPUs (AMD EPYC).", "pydefect, finite-size charge corrections, 9 runs: 2 to 3 s each on 4 vCPUs, summing to 20 s.", "Its runs, timed or not, include those on the perfect crystal, and the semilocal search for the defect's structures."]}}